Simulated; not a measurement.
{"fragment": "Ru(PF3)5", "formula": "RuP5F15", "covered_by": "H*, 12 in the cell, or 7.5 a nm²", "face": "Ru(0001)", "about": "Part of a network of reactions for the thermal atomic layer deposition of Ru on itself. The slab was cut from the crystal at rev-vdW-DF2's lattice (a = 2.711, c = 4.276 Å), and is 6.4 Å thick, with its lowest 50% of atoms held. In rev-vdW-DF2's tests of this slab with Cl, CO and an adatom, a finer k-mesh than the energies' moved an energy of adsorption by up to 0.01 eV (0.5%), a wider cell (where the site was the same) by 0.01 eV (0.6%), and more held layers by 0.07 eV (3.3%), where the percentages are of those energies' mean size.", "method": "Plane-wave PAW DFT in our DFT code. rev-vdW-DF2 made the structures and vibrations, from starts that learned potentials proposed, and r²SCAN+rVV10, optB88-vdW and RPBE are single points on those structures. optB88-vdW is close kin to rev-vdW-DF2, so their agreement shows little. RPBE has no dispersion, so it binds large fragments too weakly, to the slab and to each other. A star marks what is adsorbed. Energies are electronic, with no zero-point energy unless they say so. PET-MAD ran with D3 dispersion. The slab is Ru100, with its lowest 50 atoms held, in a cell of 1.59 nm² by 27.5 Å, with a dipole correction. Its k-mesh is 2×2 shifted for structures and 3×3 shifted for energies, which are extrapolated from a Gaussian smearing of 0.2 eV. Each energy had a search for lower electronic states. rev-vdW-DF2's also tested for a magnet, and the other methods have spin only where it found one. In a bond or a structure the slab's atoms are marked (s) and the layer's (l), and z is from the slab's highest atom under the layer alone. Atoms count as bonded within 1.22 times the sum of their covalent radii plus 0.1 Å, and hollows of different stacking aren't told apart. Wavenumbers are with the slab held still, so by the reduced mass the stretch of a bond to one of its atoms is too low, by up to about half where that atom is much the lighter. The layer is held still too, so the stretch of a heavy atom's bond to one of its light atoms can be several times too low. The layer's copies are spectators, and whatever the equation names is added to them. Every structure has that same count, which stay whole on the slab but are arranged anew, and its energy is taken against the layer alone, as its own search arranged it, which needn't be the lowest way. What is added can squeeze the spectators into the rest of a small cell, which can cost more than on a wide face at this coverage. Only a metal atom that is added, bare or in a complex, may bond to spectators, and not if one of its ligands is their like. Any other bond to one counts as another species, and so as another step. Whether such a layer would form, or last at a process's temperature, isn't tested here.", "the_layer_alone_in_rev-vdW-DF2": {"copies_by_their_bonds": {"H to 3 Ru": 12}}, "known_errors": ["Against 9 binding energies of H, O and small molecules on Ru, Rh and Ir, derived from measurements, the mean absolute error was 0.33 eV (29% of the mean size) in rev-vdW-DF2, 0.49 (43%) in r²SCAN+rVV10, 0.33 (29%) in optB88-vdW and 0.29 (25%) in RPBE. In rev-vdW-DF2, all of them were too strong. RPBE's error is mostly that of NH₃ and two alkanes, which it binds too weakly or not at all. In rev-vdW-DF2, 7 differences between them of over 0.2 eV (0.61 on average) were 25% off, and 100% had the right sign. So rev-vdW-DF2 missed our pass mark (0.2 eV and 25%, with differences under 50% off and 85% right in sign). Trends between faces are barely tested. No measured case had a halogen, a precursor or a large ligand, or was on Mo or a compound.", "In all 26 whole reactions that were checked against tabulated enthalpies (of metal halides, carbonyls and RuO₄), all four methods put the way from the gaseous precursor to the film too far uphill, by a mean 1.6 to 1.9 eV a molecule (47% to 57% of the mean size). Their spread doesn't show this error, and how it's shared among the steps is unknown.", "That check is of clean faces. Among spectators only two values were checked, water's binding among O on Ru and CO's barrier to burning among O on Rh (with 0.44 of a layer, against the measured 0.5), and the mean absolute error was 0.18 eV (20% of the mean size) in rev-vdW-DF2, 0.33 (37%) in r²SCAN+rVV10, 0.18 (21%) in optB88-vdW and 0.27 (30%) in RPBE. These are too few for a pass.", "A lower arrangement may exist. A fragment that is no step's reactant has seldom had such a start.", "Of 161 random states and tops on covered faces, a search twice as long from another seed found one lower by over 0.1 eV for 29 (18%), by 1.12 eV at most, and only a higher one for 25. It found one for 1 of the 2 that had none.", "In 14 random cases with no spin in the narrower cells, VASP's r²SCAN+rVV10 gave the saddles' heights over their two ends within 0.008 eV of this program's on average (1.0% of their mean size), and 0.04 eV at worst."], "search": "The learned potential PET-MAD relaxed 56 starts, and then 48 changes to the lowest. The starts brought the free molecule down onto the layer or into a hole in it, or took its poses from the clean face, so a lower form may lie behind a barrier. Another learned potential relaxed the lowest again. DFT relaxed 5 of the proposed structures.", "reaction": "Ru(PF3)5(g) → Ru(PF3)5*", "its_energy_eV": {"covered": {"rev-vdW-DF2": -0.57, "r²SCAN+rVV10": -0.82, "optB88-vdW": -0.82, "RPBE": 0.33, "range": "1.15 eV, 181% of their mean size (0.25 eV without RPBE)", "signs": "differ, but only by RPBE's"}, "clean": {"rev-vdW-DF2": -0.51, "r²SCAN+rVV10": -0.79, "optB88-vdW": -0.74, "RPBE": 0.42}}, "rise_from_the_clean_face_eV": {"rev-vdW-DF2": -0.07, "r²SCAN+rVV10": -0.03, "optB88-vdW": -0.08, "RPBE": -0.09, "range": "0.06 eV, of values near zero (0.05 eV without RPBE)", "signs": "too near zero to tell"}, "in_rev-vdW-DF2": {"bonded": "no bond to the slab", "bonded_on_the_clean_face": "no bond to the slab", "bonds_to_the_slab_Å": "none, and the nearest contact is 2.96 Å", "own_bonds_Å": {"Ru1–P3": 2.24, "F2–P3": 1.58, "P3–F4": 1.59, "P3–F5": 1.58, "Ru1–P7": 2.24, "F6–P7": 1.58, "P7–F8": 1.58, "P7–F9": 1.58, "Ru1–P11": 2.24, "F10–P11": 1.58, "P11–F12": 1.58, "P11–F13": 1.59, "Ru1–P15": 2.25, "F14–P15": 1.57, "P15–F16": 1.57, "P15–F17": 1.57, "Ru1–P19": 2.26, "F18–P19": 1.57, "P19–F20": 1.57, "P19–F21": 1.57}, "bader_charge_e": -0.09, "bader_charges_e": {"Ru1": -0.04, "F2": -0.81, "P3": 2.34, "F4": -0.81, "F5": -0.79, "F6": -0.79, "P7": 2.36, "F8": -0.79, "F9": -0.79, "F10": -0.79, "P11": 2.33, "F12": -0.8, "F13": -0.82, "F14": -0.79, "P15": 2.41, "F16": -0.79, "F17": -0.78, "F18": -0.79, "P19": 2.43, "F20": -0.8, "F21": -0.78}, "work_function_eV": {"the_layer_alone": 5.31, "with_it": 5.18}, "wavenumbers_cm-1": "4i 5 14 16 18 19 25 28 39 41 43 44 52 68 71 73 80 82 169 172 176 178 192 200 206 209 210 212 215 217 301 308 312 330 345 346 349 352 363 366 383 391 393 473 480 482 486 509 762 789 797 800 809 812 816 818 820 837 862 867 869 875 908", "to_the_nearest_spectators_Å": ["F12–H(l) 2.87", "F16–H(l) 3.03", "F2–H(l) 3.03"], "structure_Å": "Ru1 0.00 0.00 5.15; F2 -2.37 1.54 3.39; P3 -1.04 1.76 4.21; F4 -0.27 2.70 3.19; F5 -1.57 2.92 5.14; F6 0.88 -1.03 8.19; P7 -0.09 -0.08 7.38; F8 0.20 1.23 8.22; F9 -1.44 -0.51 8.10; F10 2.28 -2.39 5.04; P11 1.15 -1.67 4.20; F12 0.40 -2.96 3.70; F13 2.06 -1.42 2.91; F14 3.09 0.70 6.08; P15 1.89 1.22 5.21; F16 2.67 1.49 3.88; F17 1.82 2.69 5.75; F18 -1.98 -2.60 5.65; P19 -1.90 -1.20 4.95; F20 -2.40 -1.63 3.52; F21 -3.24 -0.58 5.49; H(l) -0.75 -3.13 1.08; H(l) 3.29 2.34 1.04; H(l) -3.49 0.00 1.04"}, "run_times": ["a search for a fragment's layers with the learned potential PET-MAD (138 atoms): 2,236 s on 16 vCPUs (AMD EPYC).", "anneals by molecular dynamics, and relaxations with a learned potential, and not DFT (112 atoms): 96 s on one shared H100.", "relaxations with a learned potential, and not DFT, 2 runs (112 to 133 atoms): 1 s each on one shared H100.", "rev-vdW-DF2 relaxation of a slab in our DFT code, 9 runs (112 to 133 atoms): 59 to 1,736 s each on 16 vCPUs (AMD EPYC, Intel Xeon).", "rev-vdW-DF2 single point on a slab in our DFT code, with a search for lower electronic states, 4 runs (112 to 133 atoms): 43 to 1,135 s each on 16 vCPUs (AMD EPYC).", "a search for a fragment's poses with the learned potential PET-MAD (121 atoms): 1,424 s on 16 vCPUs (AMD EPYC).", "a search for a fragment's poses among spectators with the learned potential PET-MAD (133 atoms): 958 s on 16 vCPUs (Intel Xeon).", "r²SCAN+rVV10 single point on a slab in our DFT code, with a search for lower electronic states, 2 runs (112 to 133 atoms): 320 to 399 s each on 16 vCPUs (AMD EPYC).", "optB88-vdW single point on a slab in our DFT code, with a search for lower electronic states, 2 runs (112 to 133 atoms): 93 to 150 s each on 16 vCPUs (AMD EPYC).", "RPBE single point on a slab in our DFT code, with a search for lower electronic states, 2 runs (112 to 133 atoms): 63 to 94 s each on 16 vCPUs (AMD EPYC).", "rev-vdW-DF2 force constants of an adsorbate by finite differences in our DFT code, 4 runs (133 atoms): 1,743 to 2,341 s each on 16 vCPUs (Intel Xeon)."]}